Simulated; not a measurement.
{"formula": "MgHf3Ru4", "space_group": "P4/mmm", "property": "relaxed structure and formation energy", "method": {"name": "r²SCAN", "program": "dft", "known_error": "On alloys and other crystals with few anions or none in our tests, it missed measured formation enthalpies by 0.05 eV per atom and volumes by 1.5% on average. Its competing phases and elements may have used any of our builds. Put on one zero, their energies agreed within 0.13 meV per atom in nine of ten, but about one magnetic run in fifty ended in another state."}, "notes": ["A learned potential took the relaxation's first steps, and DFT finished it. No distortion of lower symmetry was looked for, except any that an order of spins or orbitals brings, so the crystal may be unstable against one.", "The values with spin–orbit coupling rest on a further run, with no atom moved. All the others leave it out.", "The hull is built from a list of measured and predicted phases of these elements, in the same method. Most of those were relaxed by a learned potential and then loosely by DFT, which in a few left the potential's cell as it was.", "In our tests the cohesive energies of 22 transition metals missed by 0.4 eV per atom on average, and a compound carries its elements' errors in proportion.", "The states at the Fermi level are averaged over about 0.1 eV.", "A label such as Hf1 counts that element's sites, in the structure's order.", "The formation energy is relative to hcp Mg, hcp Hf and hcp Ru.", "Our list of phases has no other structure of this formula, so none was compared."], "structure": {"cell": {"a": 3.216, "c": 12.689}, "sites": [["Mg", "1a", 0, 0, 0], ["Hf", "1b", 0, 0, 0.5], ["Hf", "2g", 0, 0, 0.2418], ["Ru", "2h", 0.5, 0.5, 0.1258], ["Ru", "2h", 0.5, 0.5, 0.3747]], "relaxed_in": "r²SCAN", "before_relaxation": {"source": "a calculated one from the Alexandria database", "space_group": "P4/mmm", "cell": {"a": 3.23, "c": 12.782}, "sites": [["Mg", "1a", 0, 0, 0], ["Hf", "1b", 0, 0, 0.5], ["Hf", "2g", 0, 0, 0.2419], ["Ru", "2h", 0.5, 0.5, 0.1261], ["Ru", "2h", 0.5, 0.5, 0.3749]]}}, "values": {"formation_energy_eV_per_atom": -0.65, "energy_above_hull_meV_per_atom": 36, "cohesive_energy_eV_per_atom": 6.4, "band_gap_eV": 0.0, "states_at_fermi_level_per_eV_per_atom": 0.41, "unenhanced_sommerfeld_coefficient_mJ_per_K2_per_mol_of_atoms": 0.95, "density_g_per_cm3": 12.19, "volume_Å3_per_atom": 16.41, "magnetic_order": "none", "formation_energy_with_spin_orbit_eV_per_atom": -0.656, "band_gap_with_spin_orbit_eV": 0.0, "states_at_fermi_level_with_spin_orbit_per_eV_per_atom": 0.41, "dimensions_of_bonding": 3, "is_polar": false, "nearest_neighbours_Å": {"Hf–Ru": 2.71, "Mg–Ru": 2.78}, "neighbours": {"Mg": "8 Ru at 2.78 Å, 2 Hf at 3.07 Å and 4 Mg at 3.22 Å", "Hf1": "8 Ru at 2.77 Å and 6 Hf (4 at 3.22 and 2 at 3.28 Å)", "Hf2": "8 Ru (4 at 2.71 and 4 at 2.83 Å), 1 Mg at 3.07 Å and 5 Hf (4 at 3.22 and 1 at 3.28 Å)", "Ru1": "4 Hf at 2.71 Å, 4 Mg at 2.78 Å and 6 Ru (1 at 3.16, 1 at 3.19 and 4 at 3.22 Å)", "Ru2": "8 Hf (4 at 2.77 and 4 at 2.83 Å) and 6 Ru (1 at 3.16, 1 at 3.18 and 4 at 3.22 Å)"}, "lowest_mixture_of_other_formulas": [{"formula": "MgHf5Ru6", "space_group": "Immm", "share_of_atoms": 0.9, "formation_energy_eV_per_atom": -0.749, "structure_is_by_analogy": true}, {"formula": "Mg3Ru2", "space_group": "P4_132", "share_of_atoms": 0.083, "formation_energy_eV_per_atom": -0.138, "structure_is_from": "the Materials Project"}, {"formula": "Ru", "share_of_atoms": 0.017}], "energy_above_that_mixture_meV_per_atom": 36}, "notes_on_the_results": {"notes": ["No lower state came from starting with parallel or opposed spins."]}, "run_times": {"relaxation_and_ground_state": ["The learned potential PET-MAD, first guess at the structure, which DFT may not use (8 atoms): 11 s on 4 vCPUs (AMD EPYC).", "r²SCAN single point, 10 runs: from 9 s (8 atoms, 256 k-points, light settings) to 45 s (16 atoms, 128 k-points, spin-polarised, light settings) on 4 vCPUs (AMD EPYC), summing to 3.9 min.", "r²SCAN single point (16 atoms, 128 k-points, spin-polarised, light settings): 13 s on 16 vCPUs (AMD EPYC).", "r²SCAN relaxation (8 atoms, 256 k-points, 6 steps): 24 s on 4 vCPUs (AMD EPYC).", "r²SCAN relaxation (8 atoms, 676 k-points, 5 steps): 12 s on 16 vCPUs (AMD EPYC).", "r²SCAN single point with band energies (8 atoms, 324 k-points, bands at 175 k-points): 28 s on 4 vCPUs (AMD EPYC).", "r²SCAN single point with density of states (8 atoms, 243 k-points, 1,944-point k-mesh for the density of states): 18 s on 4 vCPUs (AMD EPYC).", "r²SCAN+SOC single point with density of states (8 atoms, 243 k-points, 1,944-point k-mesh for the density of states): 24 s on 16 vCPUs (AMD EPYC).", "Together these used 34 vCPU-minutes."]}}